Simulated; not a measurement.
{"formula": "K3AgCo2F9", "space_group": "C2/m", "property": "refractive index and optical absorption", "method": {"name": "r²SCAN+U by independent particles, moved to HSE06's gap, without excitons, local fields, phonons or spin–orbit coupling", "program": "dft", "known_error": "We have no test on magnets, and in our tests on 54 other crystals with direct gaps over 1.2 eV, it missed the refractive index measured below the gap by 3% on average."}, "notes": ["HSE06 can hold up moments and open a false gap in a compound that is really a metal, as many with one d electron or a mixed valence are.", "The onsets share the error of HSE06's gap. In our tests on 44 magnetic insulators of 3d metals, HSE06 missed the measured gap, mostly an edge of absorption, by 0.7 eV on average, and was usually too wide.", "The remaining notes are on the crystal's structure and ground state.", "r²SCAN+U can choose the wrong magnetic order, or give one to a crystal that really has none."], "caution": "Some of these results are doubtful; see the notes after them.", "values": {"refractive_index_at_long_wavelengths": 1.93, "electronic_permittivity": 3.73, "refractive_index_at_589_nm": 1.78, "refractive_index_at_589_nm_by_polarisation": {"at 32° from a": 1.4, "at 34° from c": 1.79, "along b": 2.15}, "birefringence_at_long_wavelengths": 0.425, "birefringence_at_589_nm": 0.745, "abbe_number": null, "onset_of_direct_absorption_at_1_per_μm_eV": 1.02, "onset_above_band_gap_eV": 0.09, "onset_of_direct_absorption_at_10_per_μm_eV": 1.69, "direct_absorption_at_589_nm_per_μm": 16, "efficiency_of_an_ideal_solar_cell_0.5_μm_thick_by_direct_absorption_percent": 27.5}, "structure": {"cell": {"a": 10.242, "b": 5.799, "c": 7.25, "beta": 92.5}, "sites": [["K", "2a", 0, 0, 0], ["K", "4i", 0.3282, 0, 0.6702], ["Ag", "2c", 0, 0, 0.5], ["Co", "4i", 0.3389, 0, 0.1563], ["F", "2b", 0, 0.5, 0], ["F", "4e", 0.25, 0.25, 0], ["F", "4i", 0.1947, 0, 0.3271], ["F", "8j", 0.0707, 0.2556, 0.6892]], "relaxed_in": "r²SCAN+U (U = 2.3 eV on Co)", "starting_structure": "a calculated one from the Alexandria database"}, "ground_state": {"method": "r²SCAN+U", "program": "dft", "energy_above_hull_meV_per_atom": 16, "magnetic_order": "antiferromagnetic"}, "notes_on_the_results": {"notes": ["Every transition is moved up by 0.65 eV, which makes the least direct gap 0.99 eV, as in HSE06. The band gap in HSE06 is 0.93 eV, and without phonons nothing is absorbed between the two.", "The transition across r²SCAN+U's least direct gap is forbidden or nearly so: its Kane energy 2|p|²/m is under 0.01 eV. No transition at that point up to 3.0 eV higher has a mean Kane energy of 1 eV.", "Some polarisation reaches 1 per μm at 1.00 eV, and at 1.09 eV all of them do, a spread of 0.09 eV. The first polarisation lies at 15° from c and the last at 22° from a, 80° apart.", "Up to 8 eV, the mean ε₂, smoothed by 0.1 eV, has 5 peaks, of which the lowest in energy and the most prominent are 3.0 at 1.8 eV, 2.6 at 2.5 eV, 0.61 at 6.1 eV and 0.89 at 6.8 eV.", "Light of 589 nm lies above the direct gap, so the index there is the real part of a complex one, which we haven't tested and which can change fast with the wavelength. The mean index rises by 0.1041 from 656 to 486 nm, for an Abbe number of 7.5, which doesn't count, since the crystal absorbs at or near those wavelengths.", "Sunlight (AM1.5G) offers 51.7 mA/cm² above the band gap of 0.93 eV, of which a film 500 nm thick on a mirror, with no reflection at its front, absorbs 46.4 by direct transitions. With only the radiative loss of a perfect absorber with that gap, a film's efficiency would be 27.5%. That is as uncertain as the absorption near the edge.", "The shift exceeds the gap that it corrects, so the strength of the absorption near the edge is uncertain. Where that absorption is strong, the index is uncertain too, even at long wavelengths. In a magnet one shift for all transitions is crude, and those within an ion's own shell, which colour many such crystals, are missing.", "The remaining notes are on the crystal's structure and ground state.", "The crystal's relaxation began in space group P-3m1 with 15 atoms in the primitive cell, and didn't keep that symmetry.", "Against the structure on which the magnetic orders were first compared, the lowest one's relaxation strains the crystal by up to 2.8% and shifts atoms by up to 0.22 Å.", "The crystal has moments on Ag, which has no U, and in our tests on such compounds so narrow a gap in r²SCAN+U was typically a seventh of HSE06's."]}, "run_times": {"this_property": ["HSE06 single point with band energies, 3 runs (30 atoms, 18 k-points, spin-polarised): from 70 s to 2.5 min (both of those: bands at 6 k-points) on 16 vCPUs (Intel Xeon), summing to 6.0 min.", "PBEsol+U single point, 2 runs (30 atoms, 8 k-points, spin-polarised): 22 to 31 s each on 4 vCPUs (Intel Xeon).", "PBEsol+U search for the lowest filling of the orbitals (30 atoms, 8 k-points, spin-polarised, light settings): 2.7 min on 4 vCPUs (Intel Xeon).", "r²SCAN+U single point with independent-particle optics (30 atoms, 288 k-points, 255 bands, k·p interpolation between the k-points, spin-polarised): 7.7 min on 16 vCPUs (Intel Xeon).", "r²SCAN+U single point with independent-particle optics (30 atoms, 288 k-points, 1 k-point for the optics, 55 empty bands, spin-polarised): 6.3 min on 16 vCPUs (Intel Xeon).", "Together these used 5.6 vCPU-hours."]}}